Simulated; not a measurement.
{"material": "amorphous Si₀.₅Zr₀.₅O₁.₄₅N₀.₃₆ on GaN", "family": "amorphous insulators on GaN and silicon carbide", "design": {"channel": "GaN", "host": "Zr", "guest": "Si", "share": 0.5, "nitrogen": 0.2}, "what": "one cell of amorphous Si₀.₅Zr₀.₅O₁.₄₅N₀.₃₆", "formula": "Zr19N14O55Si19", "method": "Quenched from the melt with the learned potential PET-MAD, which also gave the vibrations, and relaxed with its cell in r²SCAN (our DFT code). The gap with vibrations is from one snapshot, so its difference from the gap at rest is noisy. A gap is at Γ. It passes over one filled level for every 20 anions, and up to as many empty ones that are spread over fewer than ten atoms. The optical permittivity is from r²SCAN in VASP.", "check_against_measurements": {"summary": "Barriers for holes were compared with 18 photoemission values from three groups, mostly of simple oxides on GaN. A change of insulator within one group's values was 0.63 eV off, against 1.03 eV for predicting no change, but among the metal oxides alone it was hardly better than predicting no change. Barriers for electrons failed the same check (1.6 eV off, no better than no change), and oxynitrides, the interface's own dipole and the other properties are unchecked.", "properties": {"barrier for holes": {"bar": "missed, with an error in a change of 0.63 eV, where 0.5 was allowed and predicting no change gives 1.03", "least_change_taken_as_resolved": "0.65 eV"}}, "failed": {"barrier for electrons": "an error in a change of 1.63 eV, against a bar of 0.50 and 1.60 for predicting no change"}}, "known_limit": "Against 12 measured cases on GaN and SiC, ten of this method's conduction edges were within about 0.8 eV, as often high as low. MgO's was about 3 eV too low, and that of an oxide of Al and Ti 1.5 eV too high. So a change in the barrier for electrons between insulators was no better than predicting none.", "caveats": ["By our own rule, a cell is partly crystallised if its cations' strongest Bragg peak is over half a perfect crystal's. Glassy ones have 0.15 to 0.4 of it, and some lie between.", "The hybrid's gaps of these glasses can miss those of real films by about 2 eV either way. Silica's is 9.9 eV against a measured 8.9 (Afanas'ev and Stesmans, 2000), and MgO's barriers on GaN are 2.3 eV for holes and 0.1 for electrons, against a measured 1.2 and 2.8 (Supardan and colleagues, 2019)."], "quench_ps": 13.8, "partly_crystallised": false, "density_g_cm3": 3.739, "optical_permittivity_zz": 3.642, "gap_ev": {"r2scan": 3.742, "hse06": 4.705, "dielectric_dependent_pbe0": 5.686, "dielectric_dependent_pbe0_with_vibrations": 5.326}, "cations": {"Si": {"anions_around": 4.0, "median_bond_angstrom": 1.662}, "Zr": {"anions_around": 5.737, "median_bond_angstrom": 2.121}}, "largest_force_left_ev_angstrom": 0.037, "structure_from_learned_potential": {"lattice_angstrom": [[11.297, 0.0, 0.0], [0.0, 11.297, 0.0], [0.0, 0.0, 11.297]], "sites_fractional": [["O", 0.8262, 0.4837, 0.9725], ["O", 0.4695, 0.6863, 0.002], ["O", 0.0769, 0.6505, 0.0658], ["O", 0.154, 0.9502, 0.4627], ["N", 0.4007, 0.8902, 0.5769], ["O", 0.3368, 0.0516, 0.3369], ["Zr", 0.533, 0.0937, 0.3105], ["Zr", 0.4093, 0.5646, 0.8918], ["Zr", 0.6447, 0.6434, 0.6729], ["O", 0.6416, 0.1906, 0.2144], ["Si", 0.0266, 0.1607, 0.1748], ["O", 0.3747, 0.3727, 0.9341], ["N", 0.9194, 0.9061, 0.0223], ["Zr", 0.95, 0.2995, 0.9312], ["Zr", 0.0871, 0.3863, 0.3678], ["O", 0.4416, 0.1183, 0.64], ["Si", 0.9259, 0.7769, 0.7141], ["O", 0.2966, 0.5432, 0.0763], ["O", 0.676, 0.4645, 0.3041], ["O", 0.802, 0.8826, 0.4497], ["Si", 0.913, 0.2465, 0.5269], ["Si", 0.3876, 0.8194, 0.7139], ["Si", 0.6545, 0.9284, 0.1213], ["O", 0.8965, 0.3391, 0.4182], ["N", 0.0122, 0.5623, 0.4221], ["N", 0.1072, 0.2329, 0.819], ["Si", 0.9019, 0.9345, 0.1707], ["O", 0.8849, 0.9114, 0.7472], ["O", 0.4771, 0.241, 0.395], ["N", 0.9967, 0.8744, 0.2772], ["Si", 0.7063, 0.4997, 0.8916], ["O", 0.631, 0.8104, 0.619], ["O", 0.4255, 0.9283, 0.8018], ["O", 0.4664, 0.7038, 0.7499], ["Zr", 0.9655, 0.9425, 0.4594], ["N", 0.5484, 0.1931, 0.9874], ["Si", 0.6092, 0.6947, 0.0174], ["N", 0.067, 0.1886, 0.0371], ["O", 0.1227, 0.9723, 0.8597], ["Si", 0.7508, 0.8052, 0.3406], ["N", 0.5922, 0.4429, 0.9736], ["O", 0.4182, 0.4415, 0.479], ["O", 0.7105, 0.0436, 0.0445], ["Zr", 0.8218, 0.5156, 0.4196], ["Zr", 0.5804, 0.9682, 0.608], ["Si", 0.3104, 0.5326, 0.2212], ["Si", 0.1748, 0.0946, 0.8197], ["O", 0.6083, 0.0312, 0.4484], ["O", 0.9377, 0.393, 0.7834], ["O", 0.2477, 0.783, 0.7188], ["Zr", 0.112, 0.6779, 0.5045], ["O", 0.6455, 0.5831, 0.5001], ["Si", 0.6699, 0.1834, 0.0748], ["Zr", 0.3089, 0.0293, 0.5342], ["O", 0.1914, 0.1049, 0.6673], ["O", 0.9119, 0.0784, 0.1964], ["O", 0.7799, 0.2786, 0.0618], ["O", 0.3013, 0.1279, 0.8863], ["N", 0.1693, 0.5077, 0.2629], ["O", 0.3031, 0.2062, 0.1502], ["O", 0.831, 0.6839, 0.3346], ["O", 0.6527, 0.6217, 0.1358], ["Zr", 0.0196, 0.6364, 0.247], ["Si", 0.1462, 0.2543, 0.6751], ["O", 0.4585, 0.4925, 0.73], ["O", 0.3927, 0.6368, 0.2786], ["O", 0.1853, 0.8707, 0.1032], ["O", 0.2644, 0.329, 0.654], ["Zr", 0.4841, 0.0951, 0.8305], ["O", 0.025, 0.2829, 0.245], ["Si", 0.8295, 0.4089, 0.692], ["Zr", 0.4346, 0.3541, 0.6404], ["O", 0.4016, 0.4197, 0.2502], ["O", 0.1134, 0.4201, 0.9936], ["Zr", 0.0722, 0.8374, 0.9655], ["O", 0.5327, 0.9665, 0.1806], ["N", 0.2476, 0.2771, 0.3789], ["O", 0.0526, 0.285, 0.5689], ["O", 0.8164, 0.2755, 0.6278], ["Zr", 0.8088, 0.998, 0.8785], ["O", 0.8654, 0.1546, 0.8714], ["N", 0.2294, 0.6043, 0.878], ["Si", 0.5145, 0.3257, 0.9266], ["O", 0.6467, 0.834, 0.0137], ["Zr", 0.2257, 0.2674, 0.9974], ["O", 0.1588, 0.588, 0.6451], ["O", 0.8613, 0.498, 0.5859], ["O", 0.6125, 0.766, 0.3459], ["O", 0.1341, 0.0882, 0.2533], ["O", 0.9924, 0.7948, 0.5777], ["Zr", 0.5593, 0.6016, 0.333], ["Si", 0.3848, 0.3475, 0.375], ["Zr", 0.7468, 0.4511, 0.1361], ["Si", 0.257, 0.1652, 0.2785], ["O", 0.9237, 0.1087, 0.494], ["Si", 0.1671, 0.5539, 0.005], ["N", 0.0333, 0.7308, 0.8086], ["O", 0.812, 0.6948, 0.7019], ["O", 0.6709, 0.6443, 0.8939], ["O", 0.1699, 0.7314, 0.3421], ["O", 0.5172, 0.2754, 0.7863], ["O", 0.8972, 0.5007, 0.2168], ["Si", 0.163, 0.6709, 0.7636], ["O", 0.6473, 0.0283, 0.7777], ["Zr", 0.1811, 0.8952, 0.2723], ["N", 0.7052, 0.464, 0.7495], ["N", 0.7636, 0.8906, 0.2158]]}, "structure_after_r2scan": {"lattice_angstrom": [[11.225, 0.234, -0.373], [0.234, 11.598, -0.099], [-0.373, -0.099, 11.424]], "sites_fractional": [["O", 0.8222, 0.4365, 0.9645], ["O", 0.4743, 0.6816, 0.9732], ["O", 0.0732, 0.6394, 0.071], ["O", 0.1563, 0.9577, 0.465], ["N", 0.388, 0.8798, 0.6027], ["O", 0.3255, 0.0257, 0.3246], ["Zr", 0.5248, 0.0416, 0.306], ["Zr", 0.3968, 0.5438, 0.9047], ["Zr", 0.6778, 0.6538, 0.6473], ["O", 0.6558, 0.1198, 0.2378], ["Si", 0.0223, 0.1694, 0.1649], ["O", 0.3716, 0.366, 0.9493], ["N", 0.9275, 0.9229, 0.0195], ["Zr", 0.9603, 0.313, 0.9128], ["Zr", 0.0877, 0.3783, 0.3696], ["O", 0.4316, 0.1149, 0.672], ["Si", 0.9382, 0.7991, 0.7164], ["O", 0.2945, 0.5369, 0.0885], ["O", 0.6717, 0.4816, 0.292], ["O", 0.7978, 0.9145, 0.4293], ["Si", 0.9061, 0.2603, 0.5153], ["Si", 0.4165, 0.805, 0.7316], ["Si", 0.6518, 0.9241, 0.0995], ["O", 0.8917, 0.3541, 0.4117], ["N", 0.0115, 0.5543, 0.4246], ["N", 0.11, 0.2345, 0.811], ["Si", 0.9003, 0.9531, 0.1643], ["O", 0.8902, 0.9288, 0.7529], ["O", 0.463, 0.2016, 0.3235], ["N", 0.9912, 0.9098, 0.2837], ["Si", 0.7011, 0.4878, 0.8861], ["O", 0.6652, 0.8218, 0.5983], ["O", 0.4747, 0.9157, 0.8065], ["O", 0.5181, 0.7026, 0.7197], ["Zr", 0.9651, 0.9627, 0.4582], ["N", 0.5352, 0.1944, 0.0163], ["Si", 0.6138, 0.6938, 0.0057], ["N", 0.0658, 0.1973, 0.0322], ["O", 0.1247, 0.9864, 0.8586], ["Si", 0.7563, 0.825, 0.3263], ["N", 0.5887, 0.443, 0.9711], ["O", 0.454, 0.359, 0.4955], ["O", 0.7, 0.0414, 0.0324], ["Zr", 0.82, 0.5292, 0.4068], ["Zr", 0.5746, 0.9542, 0.6352], ["Si", 0.3094, 0.5226, 0.2332], ["Si", 0.1785, 0.0979, 0.811], ["O", 0.5163, 0.0223, 0.4802], ["O", 0.9394, 0.4058, 0.7648], ["O", 0.3002, 0.7597, 0.7899], ["Zr", 0.0934, 0.6841, 0.5043], ["O", 0.6488, 0.6134, 0.4696], ["Si", 0.6582, 0.1681, 0.1065], ["Zr", 0.3233, 0.0226, 0.5365], ["O", 0.1905, 0.1059, 0.6625], ["O", 0.9033, 0.096, 0.173], ["O", 0.7398, 0.2801, 0.1186], ["O", 0.3061, 0.1208, 0.8873], ["N", 0.1689, 0.5005, 0.271], ["O", 0.2969, 0.1928, 0.1497], ["O", 0.8311, 0.7003, 0.3362], ["O", 0.6447, 0.6351, 0.1354], ["Zr", 0.0254, 0.6202, 0.242], ["Si", 0.1455, 0.252, 0.6699], ["O", 0.4231, 0.4876, 0.7443], ["O", 0.3917, 0.6292, 0.2833], ["O", 0.1851, 0.8635, 0.1148], ["O", 0.2585, 0.3251, 0.649], ["Zr", 0.49, 0.0909, 0.8486], ["O", 0.0183, 0.2875, 0.2415], ["Si", 0.8194, 0.4204, 0.6808], ["Zr", 0.432, 0.3402, 0.6652], ["O", 0.3966, 0.4117, 0.2711], ["O", 0.1133, 0.414, 0.0], ["Zr", 0.0827, 0.8594, 0.9654], ["O", 0.5229, 0.9507, 0.1491], ["N", 0.2497, 0.2619, 0.3785], ["O", 0.0487, 0.2869, 0.5616], ["O", 0.8106, 0.2935, 0.6105], ["Zr", 0.8184, 0.0214, 0.881], ["O", 0.8542, 0.1812, 0.8783], ["N", 0.2135, 0.5805, 0.8816], ["Si", 0.5138, 0.3201, 0.9474], ["O", 0.6474, 0.8278, 0.9963], ["Zr", 0.2282, 0.2577, 0.0019], ["O", 0.1832, 0.6262, 0.6435], ["O", 0.8294, 0.5179, 0.5811], ["O", 0.6118, 0.8044, 0.3264], ["O", 0.1287, 0.0916, 0.2438], ["O", 0.9858, 0.8123, 0.5775], ["Zr", 0.5688, 0.6379, 0.3059], ["Si", 0.393, 0.3142, 0.372], ["Zr", 0.7363, 0.4502, 0.1328], ["Si", 0.2592, 0.1517, 0.2761], ["O", 0.9137, 0.1261, 0.4814], ["Si", 0.1616, 0.545, 0.009], ["N", 0.0576, 0.7576, 0.8068], ["O", 0.8355, 0.7074, 0.7149], ["O", 0.6989, 0.6277, 0.9144], ["O", 0.147, 0.7336, 0.3474], ["O", 0.5233, 0.2681, 0.8109], ["O", 0.8899, 0.5092, 0.213], ["Si", 0.1814, 0.6786, 0.777], ["O", 0.6557, 0.0399, 0.7835], ["Zr", 0.1721, 0.8989, 0.2828], ["N", 0.6941, 0.4699, 0.7412], ["N", 0.7686, 0.8929, 0.1958]]}, "run_times": ["r²SCAN and HSE06 on the channel's crystal in our DFT code (4 atoms): 11 s on 16 vCPUs (Intel Xeon).", "melt, quench and vibrations of the glass with PET-MAD, 6 runs (107 atoms): 1,983 to 2,077 s each on 4 vCPUs (AMD EPYC).", "r²SCAN relaxation of the glass in our DFT code, 6 runs (107 atoms): 164 to 730 s each on 16 vCPUs (AMD EPYC, Intel Xeon).", "levels of the glass in our DFT code, once with HSE06 and twice with dielectric-dependent PBE0, 6 runs (107 atoms): 337 to 569 s each on 16 vCPUs (Intel Xeon).", "melt and quench of the insulator on the channel with PET-MAD, 10 runs (289 atoms): 852 to 2,166 s each on 16 vCPUs (AMD EPYC, Intel Xeon).", "r²SCAN relaxation of the stack in our DFT code, 10 runs (379 atoms): 428 to 929 s each on 16 vCPUs (Intel Xeon)."]}